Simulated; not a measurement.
{"formula": "ZrSn3", "space_group": "Cmcm", "property": "plasma frequency and Fermi velocity", "method": {"name": "r²SCAN", "program": "The DFT code and BoltzTraP2 26.3.1", "known_error": "In our tests on 28 metals, its plasma frequencies missed the measured ones by 13% in the median and were mostly too high, most of all in the magnets Fe and FeSn, at 1.7 and 2.6 times the measured."}, "notes": ["The sums over the Fermi surface are at 300 K, without spin–orbit coupling. The plasma frequency is Drude's, unscreened. All electrons are taken to have one mean free path λ, which isn't calculated. Correlations that make electrons heavier are left out.", "The remaining notes are on the crystal's structure and ground state.", "r²SCAN puts grey tin, the reference for Sn, about 0.1 eV per atom too far below white tin, the metal (against the real difference in Mehl et al., arXiv:2010.07168). So a metal's formation energy can be about 0.1 eV too high for each Sn atom, as our fit to measured intermetallics also finds, with a wide scatter. That changes its energy above the hull only where elemental Sn is a competing phase."], "caution": "Some of these results are doubtful; see the notes after them.", "values": {"plasma_frequency_eV": 3.51, "rms_fermi_velocity_1e5_m_per_s": 5.74, "resistivity_times_mean_free_path_1e-16_ohm_m2": 24.8, "lowest_plasma_frequency_eV": 2.31, "highest_plasma_frequency_eV": 4.12, "resistivity_times_mean_free_path_along_best_axis_1e-16_ohm_m2": 18.9, "resistivity_times_mean_free_path_along_worst_axis_1e-16_ohm_m2": 47.1}, "structure": {"cell": {"a": 4.249, "b": 21.3, "c": 4.291}, "sites": [["Zr", "4c", 0, 0.0787, 0.25], ["Sn", "4c", 0, 0.4521, 0.25], ["Sn", "4c", 0, 0.6824, 0.25], ["Sn", "4c", 0, 0.818, 0.25]], "relaxed_in": "r²SCAN", "starting_structure": "a calculated one from the Alexandria database"}, "ground_state": {"method": "r²SCAN", "program": "dft", "energy_above_hull_meV_per_atom": 91, "magnetic_order": "none"}, "notes_on_the_results": {"notes": ["The plasma frequency is 4.12 eV along c, 3.83 along a and 2.31 along b, with a root mean square of 3.51. On their own k-mesh, these sums have 0.35 states per eV and atom at the Fermi level.", "The resistivity times λ is 18.9 × 10⁻¹⁶ Ω m² along c, 21.3 along a and 47.1 along b, with a harmonic mean of 24.8.", "A check of the slopes at some points suggests that the interpolation makes the plasma frequency about 5% too low."]}, "run_times": {"this_property": ["r²SCAN single point with band energies (8 atoms, 270 k-points, bands at 85 k-points): 21 s on 4 vCPUs (Intel Xeon).", "r²SCAN single point with band energies, 14 runs (8 atoms, 270 k-points): from 8 s (bands at 224 k-points) to 78 s (bands at 2,331 k-points) on 16 vCPUs, summing to 5.7 min.", "BoltzTraP2, band interpolation and Boltzmann transport, 4 runs (8 atoms, 4 bands): from 4 s (85 irreducible k-points) to 13 s (1,269 irreducible k-points) on 4 vCPUs (AMD EPYC), summing to 27 s.", "BoltzTraP2, band interpolation and Boltzmann transport, 2 runs (8 atoms, 4 bands): 38 s (3,450 irreducible k-points) and 5.1 min (9,323 irreducible k-points) on 32 vCPUs (Intel Xeon).", "Together these used 4.6 vCPU-hours."]}}